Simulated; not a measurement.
{"formula": "CsRb2KCl4", "space_group": "P2/m", "property": "relaxed structure and formation energy", "method": {"name": "r²SCAN+rVV10", "program": "dft"}, "notes": ["A learned potential took the relaxation's first steps, and DFT finished it. No distortion of lower symmetry was looked for, except any that an order of spins or orbitals brings, so the crystal may be unstable against one.", "The hull is built from a list of measured and predicted phases of these elements, in the same method. Most of those were relaxed by a learned potential and then loosely by DFT, which in a few left the potential's cell as it was.", "A label such as Rb1 counts that element's sites, in the structure's order.", "The formation energy is relative to bcc Cs, bcc Rb, bcc K and Cl₂ molecules.", "Our list of phases has no other structure of this formula, so none was compared.", "The gap of a halide in r²SCAN+rVV10 is typically 25 to 35% too narrow, by our tests."], "structure": {"cell": {"a": 8.042, "b": 4.643, "c": 8.094, "beta": 109.34}, "sites": [["Cs", "1a", 0, 0, 0], ["Rb", "1e", 0.5, 0.5, 0], ["Rb", "1g", 0.5, 0, 0.5], ["K", "1f", 0, 0.5, 0.5], ["Cl", "2m", 0.247, 0, 0.7363], ["Cl", "2n", 0.2566, 0.5, 0.2663]], "relaxed_in": "r²SCAN+rVV10", "before_relaxation": {"source": "a calculated one from the Alexandria database", "space_group": "P2/m", "cell": {"a": 8.219, "b": 4.756, "c": 8.226, "beta": 109.28}, "sites": [["Cs", "1a", 0, 0, 0], ["Rb", "1e", 0.5, 0.5, 0], ["Rb", "1g", 0.5, 0, 0.5], ["K", "1f", 0, 0.5, 0.5], ["Cl", "2m", 0.2473, 0, 0.7388], ["Cl", "2n", 0.2551, 0.5, 0.2646]]}}, "values": {"formation_energy_eV_per_atom": -2.27, "energy_above_hull_meV_per_atom": 28, "cohesive_energy_eV_per_atom": 3.35, "band_gap_eV": 5.43, "gap_is_direct": true, "least_direct_gap_eV": 5.43, "density_g_per_cm3": 2.82, "volume_Å3_per_atom": 35.65, "magnetic_order": "none", "dimensions_of_bonding": 3, "is_polar": false, "nearest_neighbours_Å": {"Rb–Cl": 3.22, "K–Cl": 3.23, "Cs–Cl": 3.36}, "neighbours": {"Cs": "6 Cl (2 at 3.36 and 4 at 3.37 Å) [CsCl₆ octahedron]", "Rb1": "6 Cl (4 at 3.35 and 2 at 3.36 Å) [RbCl₆ octahedron]", "Rb2": "6 Cl at 3.22 Å [RbCl₆ octahedron]", "K": "6 Cl (2 at 3.23 and 4 at 3.24 Å) [KCl₆ octahedron]", "Cl1": "3 Rb (1 at 3.22 and 2 at 3.35 Å), 2 K at 3.24 Å and 1 Cs at 3.36 Å", "Cl2": "3 Rb (2 at 3.22 and 1 at 3.36 Å), 1 K at 3.23 Å and 2 Cs at 3.37 Å"}, "lowest_mixture_of_other_formulas": [{"formula": "RbCl", "space_group": "Pm-3m", "share_of_atoms": 0.5, "formation_energy_eV_per_atom": -2.282, "structure_is_from": "the Materials Project"}, {"formula": "CsCl", "space_group": "Pm-3m", "share_of_atoms": 0.25, "formation_energy_eV_per_atom": -2.341, "structure_is_from": "the Materials Project"}, {"formula": "KCl", "space_group": "Fm-3m", "share_of_atoms": 0.25, "formation_energy_eV_per_atom": -2.288, "structure_is_from": "the Materials Project"}], "energy_above_that_mixture_meV_per_atom": 28}, "notes_on_the_results": {"notes": ["The RbCl in the mixture lies 5 meV per atom below its usual form, which is in space group Fm-3m (COD 9009736).", "No moments survive from a start with parallel spins.", "The band gap is direct, at Γ."], "on_the_method": {"known_error": "On compounds with a large volume per atom in our tests, it missed measured formation enthalpies by 0.06 eV per atom and volumes by 1.7% on average. Its competing phases and elements may have used any of our builds. Put on one zero, their energies agreed within 0.13 meV per atom in nine of ten, but about one magnetic run in fifty ended in another state."}}, "run_times": {"relaxation_and_ground_state": ["The learned potential PET-MAD, first guess at the structure, which DFT may not use (8 atoms): 15 s on 4 vCPUs (AMD EPYC).", "r²SCAN+rVV10 single point (8 atoms, 32 k-points, spin-polarised): 7 s on 4 vCPUs (AMD EPYC).", "r²SCAN+rVV10 relaxation (8 atoms, 32 k-points, 5 steps): 17 s on 4 vCPUs (Intel Xeon).", "r²SCAN+rVV10 relaxation (8 atoms, 128 k-points, 2 steps): 8 s on 16 vCPUs (AMD EPYC).", "r²SCAN+rVV10 single point with band energies (8 atoms, 32 k-points, bands at 96 k-points): 4 s on 16 vCPUs (AMD EPYC).", "r²SCAN+rVV10 single point with band energies (8 atoms, 32 k-points, bands at 5 k-points): 13 s on 4 vCPUs (Intel Xeon).", "Together these used 6.7 vCPU-minutes."]}}